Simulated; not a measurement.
{"material": "Ag(001) on MoSi₂(101) (molybdenum disilicide structure)", "family": "metal films on silicides and a germanide", "design": {"metal": "Ag(001)", "substrate": "MoSi2(101)"}, "interface": "Ag(001) on MoSi₂(101) (molybdenum disilicide structure)", "metal_structure": "fcc", "model": "A clean film on a clean face, at 0 K. It is strained to a common cell with at least six of its atoms to a layer, and never to a smaller one or a multiple of that, even where the two lattices match, so it usually meets the face at many different sites. The work of adhesion is the work to part them, or twice the metal's surface energy if that is less. The contact angle follows from it by the Young–Dupré equation.", "method": "r²SCAN+rVV10 with PAW at 450 eV, in the DFT code. The learned potential PET-MAD searched for the face's reconstruction and the film's placing, and DFT relaxed the lowest that it found, with the ceramic's lower half held and the film's outer layers rigid. There is no dipole correction. Each material's crystal and surface energy, and an insulator's band edges, were calculated once beforehand, and aren't among this design's timed runs.", "check_against_measurements": {"summary": "No measurement of wetting was found for these crystals, so the values are unchecked. On insulating oxides and halides, the same method's changes were 0.73 J/m² off, against 0.84 for predicting none.", "properties": {}}, "work_of_adhesion_J_per_m2": 2.4, "work_to_part_J_per_m2": 2.4, "work_to_part_before_sides_relax_J_per_m2": 2.48, "work_to_part_by_PET_MAD_J_per_m2": 1.93, "given_back_as_sides_relax_J_per_m2": {"film": 0.06, "ceramic": 0.02}, "contact_angle_degrees": 31, "metal_surface_energy_J_per_m2": 1.29, "ceramic_surface_energy_mean_of_both_faces_J_per_m2": 2.61, "first_layer_above_highest_ceramic_atom_angstrom": 1.93, "first_layer_to_nearest_ceramic_atom": {"Ag–Si": {"least_angstrom": 2.39, "mean_angstrom": 2.51, "film_atoms": 8, "film_atoms_near_the_least": 8, "near_means_within_angstrom": 0.35}, "Ag–Mo": {"least_angstrom": 3.06, "mean_angstrom": 3.17, "film_atoms": 8, "film_atoms_near_the_least": 7, "near_means_within_angstrom": 0.35}}, "in_the_top_angstrom_of_a_cell_of_the_bare_face": "1 Si and 1 Mo", "area_angstrom2": 67.5, "film_principal_strains": [0.0355, -0.0195], "angle_as_laid_between_film_shortest_in_plane_bond_and_face_shortest_repeat_degrees": 46.6, "k_mesh": [4, 3, 1], "crystals": ["MoSi₂ is indexed in I4/mmm, with a = 3.197 Å, c = 7.811 Å, as DFT relaxed it. It started from the Crystallography Open Database's entry 1010282, which PET-MAD relaxed first."], "structure_relaxed_by_PET_MAD": {"cell_angstrom": [[-7.893, 2.989, 0.0], [-6.777, -5.979, 0.0], [0.0, 0.0, 26.778]], "elements": ["Si", "Si", "Si", "Si", "Si", "Mo", "Mo", "Mo", "Mo", "Mo", "Si", "Si", "Si", "Si", "Si", "Si", "Si", "Si", "Si", "Si", "Mo", "Mo", "Mo", "Mo", "Mo", "Si", "Si", "Si", "Si", "Si", "Si", "Si", "Si", "Si", "Si", "Mo", "Mo", "Mo", "Mo", "Mo", "Si", "Si", "Si", "Si", "Si", "Ag", "Ag", "Ag", "Ag", "Ag", "Ag", "Ag", "Ag", "Ag", "Ag", "Ag", "Ag", "Ag", "Ag", "Ag", "Ag", "Ag", "Ag", "Ag", "Ag", "Ag", "Ag", "Ag", "Ag", "Ag", "Ag", "Ag", "Ag", "Ag", "Ag", "Ag", "Ag"], "positions_angstrom": [[-8.937, -1.742, 5.5], [-5.556, -4.731, 5.5], [-10.069, -4.731, 5.5], [-7.804, 1.248, 5.5], [-4.424, -1.742, 5.5], [-6.719, -0.874, 6.389], [-11.231, -0.874, 6.389], [-7.851, -3.863, 6.389], [-5.586, 2.116, 6.389], [-2.206, -0.874, 6.389], [-5.639, -2.992, 7.295], [-10.152, -2.992, 7.295], [-7.887, 2.987, 7.295], [-4.507, -0.002, 7.295], [-9.02, -0.002, 7.295], [-7.888, -2.14, 8.276], [-12.4, -2.14, 8.276], [-9.02, -5.129, 8.276], [-6.755, 0.85, 8.276], [-3.375, -2.14, 8.276], [-5.628, -1.287, 9.281], [-10.141, -1.287, 9.281], [-6.761, -4.276, 9.281], [-4.496, 1.703, 9.281], [-9.009, 1.703, 9.281], [-7.901, -0.425, 10.293], [-4.518, -3.416, 10.294], [-9.026, -3.421, 10.296], [-6.776, 2.566, 10.294], [-3.379, -0.427, 10.296], [-6.752, -2.582, 11.254], [-11.26, -2.569, 11.224], [-1.109, 0.416, 11.282], [-5.617, 0.417, 11.218], [-10.124, 0.431, 11.264], [-9.032, -1.715, 12.195], [-5.649, -4.697, 12.212], [-3.387, 1.28, 12.211], [-7.895, 1.284, 12.218], [-4.514, -1.699, 12.197], [-6.769, -0.836, 13.024], [-11.307, -0.866, 13.038], [-7.95, -3.808, 13.104], [-5.621, 2.129, 13.012], [-2.321, -0.844, 13.128], [-23.705, -1.626, 15.155], [-19.765, -2.956, 14.818], [-18.555, -5.559, 15.106], [-22.629, -4.23, 15.125], [-21.133, -6.744, 15.093], [-25.191, -5.473, 14.863], [-17.066, -1.994, 15.1], [-21.212, -0.376, 15.186], [-15.164, -2.669, 17.22], [-19.121, -1.195, 17.112], [-17.852, -3.787, 17.19], [-21.776, -2.337, 17.166], [-20.519, -4.883, 17.143], [-24.497, -3.471, 17.168], [-23.224, -6.066, 17.176], [-27.127, -4.531, 17.162], [-23.764, -1.562, 19.241], [-19.817, -3.057, 19.241], [-18.552, -5.673, 19.241], [-22.498, -4.178, 19.241], [-21.232, -6.794, 19.241], [-25.179, -5.299, 19.241], [-17.136, -1.936, 19.241], [-21.083, -0.441, 19.241], [-15.163, -2.683, 21.278], [-19.11, -1.188, 21.278], [-17.844, -3.804, 21.278], [-21.79, -2.31, 21.278], [-20.525, -4.925, 21.278], [-24.471, -3.431, 21.278], [-23.206, -6.046, 21.278], [-27.152, -4.552, 21.278]]}, "structure_relaxed_by_DFT": {"cell_angstrom": [[-7.893, 2.989, 0.0], [-6.777, -5.979, 0.0], [0.0, 0.0, 26.778]], "elements": ["Si", "Si", "Si", "Si", "Si", "Mo", "Mo", "Mo", "Mo", "Mo", "Si", "Si", "Si", "Si", "Si", "Si", "Si", "Si", "Si", "Si", "Mo", "Mo", "Mo", "Mo", "Mo", "Si", "Si", "Si", "Si", "Si", "Si", "Si", "Si", "Si", "Si", "Mo", "Mo", "Mo", "Mo", "Mo", "Si", "Si", "Si", "Si", "Si", "Ag", "Ag", "Ag", "Ag", "Ag", "Ag", "Ag", "Ag", "Ag", "Ag", "Ag", "Ag", "Ag", "Ag", "Ag", "Ag", "Ag", "Ag", "Ag", "Ag", "Ag", "Ag", "Ag", "Ag", "Ag", "Ag", "Ag", "Ag", "Ag", "Ag", "Ag", "Ag"], "positions_angstrom": [[-8.937, -1.742, 5.5], [-5.556, -4.731, 5.5], [-10.069, -4.731, 5.5], [-7.804, 1.248, 5.5], [-4.424, -1.742, 5.5], [-6.719, -0.874, 6.389], [-11.231, -0.874, 6.389], [-7.851, -3.863, 6.389], [-5.586, 2.116, 6.389], [-2.206, -0.874, 6.389], [-5.639, -2.992, 7.295], [-10.152, -2.992, 7.295], [-7.887, 2.987, 7.295], [-4.507, -0.002, 7.295], [-9.02, -0.002, 7.295], [-7.888, -2.14, 8.276], [-12.4, -2.14, 8.276], [-9.02, -5.129, 8.276], [-6.755, 0.85, 8.276], [-3.375, -2.14, 8.276], [-5.628, -1.287, 9.281], [-10.141, -1.287, 9.281], [-6.761, -4.276, 9.281], [-4.496, 1.703, 9.281], [-9.009, 1.703, 9.281], [-7.9, -0.429, 10.279], [-4.516, -3.418, 10.28], [-9.023, -3.419, 10.288], [-6.769, 2.563, 10.273], [-3.376, -0.433, 10.289], [-6.763, -2.578, 11.256], [-11.271, -2.567, 11.223], [-1.12, 0.42, 11.278], [-5.627, 0.42, 11.208], [-10.14, 0.428, 11.269], [-9.06, -1.704, 12.187], [-5.672, -4.693, 12.178], [-3.416, 1.288, 12.19], [-7.919, 1.29, 12.178], [-4.545, -1.692, 12.186], [-6.799, -0.803, 12.999], [-11.357, -0.877, 13.027], [-7.976, -3.788, 13.088], [-5.663, 2.13, 12.983], [-2.358, -0.838, 13.109], [-23.646, -1.644, 15.085], [-19.781, -2.984, 14.836], [-18.522, -5.534, 15.097], [-22.572, -4.26, 15.131], [-21.085, -6.767, 15.04], [-25.168, -5.386, 14.913], [-17.091, -1.982, 15.066], [-21.153, -0.386, 15.181], [-15.159, -2.669, 17.136], [-19.105, -1.203, 17.062], [-17.822, -3.788, 17.132], [-21.77, -2.337, 17.117], [-20.504, -4.879, 17.085], [-24.486, -3.473, 17.102], [-23.206, -6.081, 17.123], [-27.116, -4.522, 17.113], [-23.758, -1.564, 19.147], [-19.811, -3.058, 19.147], [-18.545, -5.674, 19.147], [-22.492, -4.18, 19.147], [-21.226, -6.795, 19.147], [-25.173, -5.301, 19.147], [-17.13, -1.938, 19.147], [-21.077, -0.443, 19.147], [-15.157, -2.685, 21.184], [-19.103, -1.19, 21.184], [-17.838, -3.806, 21.184], [-21.784, -2.311, 21.184], [-20.519, -4.927, 21.184], [-24.465, -3.432, 21.184], [-23.2, -6.048, 21.184], [-27.146, -4.553, 21.184]]}, "run_times": ["search of a film's placings with PET-MAD (77 atoms): 47 s on 16 vCPUs (AMD EPYC).", "r²SCAN+rVV10 relaxation of a slab, 5 runs (32 to 77 atoms): 22 to 128 s each on 16 vCPUs (AMD EPYC)."]}